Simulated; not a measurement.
{"formula": "Y2S3", "space_group": "P2_1/m", "property": "the gap in a hybrid made for molecules, with unscreened exchange at long range", "method": {"name": "a long-range corrected hybrid, starting from the crystal as relaxed in r²SCAN", "program": "dft", "settings": {"hybrid": "LC-wPBE"}, "run_in": "LC-ωPBE", "as_run": ["The DFT code calculated the crystal as relaxed in r²SCAN, with no atom moved, in LC-ωPBE, which has no exact exchange at short range and 100% at long range, on PBE."], "in_general": "CAM-B3LYP (Yanai et al., 2004) and LC-ωPBE (Vydrov and Scuseria, 2006) lack a crystal's screening. Spin–orbit coupling and zero-point motion are left out. Allowing for those, in our tests CAM-B3LYP's gaps were 1 to 3 eV too wide in semiconductors and main-group oxides, and LC-ωPBE's 4 to 5, reaching 5 and 7 with partly filled d shells. CAM-B3LYP was within about 1 eV in alkali halides and alkaline-earth fluorides. The DFT code gives the levels and the moments. Our own scripts find the band edges, taking levels between the k-mesh's points from a like hybrid of shorter range."}, "notes": ["The DFT code calculated the crystal as relaxed in r²SCAN, with no atom moved, in LC-ωPBE, which has no exact exchange at short range and 100% at long range, on PBE."], "values": {"band_gap_by_LC-ωPBE_in_eV": 7.2}, "structure": {"cell": {"a": 10.201, "b": 4.033, "c": 17.646, "beta": 98.63}, "sites": [["Y", "2e", 0.013, 0.25, 0.101], ["Y", "2e", 0.3112, 0.25, 0.4798], ["Y", "2e", 0.3126, 0.25, 0.7796], ["Y", "2e", 0.3757, 0.25, 0.0699], ["Y", "2e", 0.6702, 0.25, 0.7185], ["Y", "2e", 0.9513, 0.25, 0.3852], ["S", "2e", 0.1323, 0.25, 0.9687], ["S", "2e", 0.1816, 0.25, 0.3184], ["S", "2e", 0.2306, 0.25, 0.6273], ["S", "2e", 0.4484, 0.25, 0.9248], ["S", "2e", 0.4928, 0.25, 0.2319], ["S", "2e", 0.5491, 0.25, 0.5757], ["S", "2e", 0.7897, 0.25, 0.8687], ["S", "2e", 0.8619, 0.25, 0.2177], ["S", "2e", 0.8844, 0.25, 0.5327]], "relaxed_in": "r²SCAN", "starting_structure": "a measured one from the Crystallography Open Database"}, "notes_on_the_results": {"notes": ["Band gap (LC-ωPBE): 7.20 eV, direct, at Γ. r²SCAN's own gap is 1.87 eV, and direct."]}, "run_times": {"this_calculation": ["LC-ωPBE single point (30 atoms, 18 k-points): 2.9 min on 32 vCPUs (AMD EPYC).", "The DFT code, double-range-separated hybrid single point with band energies (30 atoms, 18 k-points, bands at 3 k-points): 3.0 min on 32 vCPUs (AMD EPYC).", "Together these used 3.2 vCPU-hours."]}}